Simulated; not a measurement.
{"formula": "LaCo2Ge2", "space_group": "I4/mmm", "property": "Raman spectrum", "method": {"name": "harmonic modes at Γ, from force constants by displacements in r²SCAN", "program": "The DFT code, with our own scripts for the modes and their symmetries", "known_error": "In our tests on 8 metals, half of 23 measured Raman lines were met within 2.1%, but three were 13 to 15% off."}, "notes": ["Only a few kinds of bond are examined in naming a mode's motion, so it may also stretch others.", "The lines' areas aren't calculated.", "The magnetic order has less symmetry than the atoms, and the modes are averaged over its domains, so any splitting that it causes is left out.", "Scattering by magnons is left out.", "The k-points can move a metal's low modes far: in our tests a denser mesh raised one by half in one metal, and made a large imaginary one real in another.", "The remaining notes are on the crystal's structure and ground state.", "r²SCAN can give a metal moments that are too large, or that the real one lacks, and can choose the wrong order."], "caution": "Some of these results are doubtful; see the notes after them.", "values": {"lines_allowed_by_symmetry": 4, "strongest_line_cm-1": null, "strongest_line_percent_of_area": null, "strongest_line_efficiency_1e-9_per_cm_per_sr": null, "total_efficiency_1e-9_per_cm_per_sr": null, "lines": [{"frequency_cm-1": 128, "symmetry": "Eg", "kinetic_energy_and_motion": "Ge 55%, Co 45%"}, {"frequency_cm-1": 186, "symmetry": "B1g", "kinetic_energy_and_motion": "Co 100%"}, {"frequency_cm-1": 192, "symmetry": "A1g", "kinetic_energy_and_motion": "Ge 100%"}, {"frequency_cm-1": 266, "symmetry": "Eg", "kinetic_energy_and_motion": "Co 55%, Ge 45%; stretches Co–Ge"}], "optical_modes_by_where_symmetry_allows_them": {"Raman": "A1g + B1g + 2Eg", "infrared": "2A2u + 2Eu"}}, "structure": {"cell": {"a": 4.141, "c": 10.112}, "sites": [["La", "2a", 0, 0, 0], ["Co", "4d", 0, 0.5, 0.25], ["Ge", "4e", 0, 0, 0.3621]], "relaxed_in": "r²SCAN", "starting_structure": "a calculated one from the Materials Project"}, "ground_state": {"method": "r²SCAN", "program": "dft", "energy_above_hull_meV_per_atom": 0, "magnetic_order": "antiferromagnetic"}, "notes_on_the_results": {"notes": ["In r²SCAN the crystal has no gap, so any laser would be in resonance.", "A separate calculation of its harmonic spectrum, by frozen waves, found no imaginary mode at its own wavevectors.", "The remaining notes are on the crystal's structure and ground state.", "In its magnetic order, a distortion strains the crystal by up to 1.2%, which is averaged out in the structure that is given."]}, "run_times": {"this_property": ["r²SCAN finite-difference Γ-point phonons with their ground state (10 atoms, 560 k-points, spin-polarised): 18 min on 16 vCPUs (AMD EPYC)."]}}